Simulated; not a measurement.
{"formula": "AgHg2InS4", "space_group": "I-42m", "property": "relaxed structure and formation energy", "method": {"name": "r²SCAN+rVV10", "program": "dft", "known_error": "On compounds with a large volume per atom in our tests, it missed measured formation enthalpies by 0.06 eV per atom and volumes by 1.7% on average. Its competing phases and elements may have used one too. Put on one zero, their energies agreed within 0.13 meV per atom in nine of ten, but about one magnetic run in fifty ended in another state."}, "notes": ["A learned potential took the relaxation's first steps, and DFT finished it. No distortion of lower symmetry was looked for, except any that an order of spins or orbitals brings, so the crystal may be unstable against one.", "The values with spin–orbit coupling rest on a further run, with no atom moved. All the others leave it out.", "The hull is built from a list of measured and predicted phases of these elements, in the same method. Most of those were relaxed by a learned potential and then loosely by DFT, which in a few left the potential's cell as it was.", "In our tests the cohesive energies of 22 transition metals missed by 0.4 eV per atom on average, and a compound carries its elements' errors in proportion.", "Our list of phases has no other structure of this formula, so none was compared.", "r²SCAN+rVV10 puts Cu's and Ag's filled d levels too high, so such a compound's gap is typically 0.6 to 1.1 eV too narrow, and can close."], "caution": "Some of these results are doubtful; see the notes after them.", "values": {"formation_energy_eV_per_atom": -0.375, "energy_above_hull_meV_per_atom": 23, "cohesive_energy_eV_per_atom": 2.83, "band_gap_eV": 0.22, "gap_is_direct": true, "least_direct_gap_eV": 0.22, "density_g_per_cm3": 6.27, "volume_Å3_per_atom": 24.91, "magnetic_order": "none", "formation_energy_with_spin_orbit_eV_per_atom": -0.38, "band_gap_with_spin_orbit_eV": 0.2, "least_direct_gap_with_spin_orbit_eV": 0.2, "dimensions_of_bonding": 3, "is_polar": false, "nearest_neighbours_Å": {"In–S": 2.47, "Ag–S": 2.53, "Hg–S": 2.56}, "neighbours": {"Ag": "4 S at 2.53 Å [AgS₄ tetrahedron]", "Hg": "4 S at 2.56 Å [HgS₄ tetrahedron]", "In": "4 S at 2.47 Å [InS₄ tetrahedron]", "S": "1 In at 2.47 Å, 1 Ag at 2.53 Å and 2 Hg at 2.56 Å"}, "lowest_mixture_of_other_formulas": [{"formula": "HgS", "space_group": "P3_221", "share_of_atoms": 0.5, "formation_energy_eV_per_atom": -0.242, "structure_is_from": "the Materials Project"}, {"formula": "AgInS2", "space_group": "I-42d", "share_of_atoms": 0.5, "formation_energy_eV_per_atom": -0.554, "structure_is_from": "the Materials Project"}], "energy_above_that_mixture_meV_per_atom": 23}, "structure": {"cell": {"a": 5.88, "c": 11.528}, "sites": [["Ag", "2a", 0, 0, 0], ["Hg", "4d", 0, 0.5, 0.25], ["In", "2b", 0, 0, 0.5], ["S", "8i", 0.2457, 0.2457, 0.379]], "relaxed_in": "r²SCAN+rVV10", "before_relaxation": {"source": "a calculated one from the Alexandria database", "space_group": "I-42m", "cell": {"a": 5.961, "c": 11.738}, "sites": [["Ag", "2a", 0, 0, 0], ["Hg", "4d", 0, 0.5, 0.25], ["In", "2b", 0, 0, 0.5], ["S", "8i", 0.2458, 0.2458, 0.3794]]}}, "notes_on_the_results": {"notes": ["With a gap as narrow as this crystal's, r²SCAN+rVV10 can put the wrong valley lowest, as it does in Ge.", "Through its 4 S, Ag shares corners with 8 Hg and 4 In. Through its 4 S, Hg shares corners with 4 Ag, 4 Hg (Hg–S–Hg 109°) and 4 In. Through its 4 S, In shares corners with 4 Ag and 8 Hg.", "The formation energy is relative to fcc Ag, solid Hg, fcc In and orthorhombic S₈.", "No moments survive from a start with parallel spins.", "The band gap is direct, at Γ.", "Spin–orbit coupling changes the gap by at most a third, and on average narrows the direct gaps by under a third of the least one, so the bands are taken not to be inverted by it."]}, "run_times": {"relaxation_and_ground_state": ["The learned potential PET-MAD, first guess at the structure, which DFT may not use (8 atoms): 10 s on 4 vCPUs (AMD EPYC).", "r²SCAN+rVV10 single point, 6 runs (8 atoms): from 7 s (75 k-points, light settings) to 15 s (256 k-points) on 4 vCPUs (AMD EPYC), summing to 65 s.", "r²SCAN+rVV10 relaxation (8 atoms, 5×5×5 k-mesh, 5 steps): 17 s on 4 vCPUs (AMD EPYC).", "r²SCAN+rVV10 single point with band energies, 3 runs (8 atoms, 147 k-points): from 7 s (bands at 3 k-points) to 19 s (bands at 70 k-points) on 4 vCPUs (AMD EPYC), summing to 35 s.", "r²SCAN+rVV10+SOC single point with band energies, 2 runs (8 atoms, 75 k-points): 8 s (bands at 9 k-points) and 15 s (with a search for the band edges over many further k-points) on 16 vCPUs (AMD EPYC).", "Together these used 15 vCPU-minutes."]}}